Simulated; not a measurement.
{"material": "amorphous Ni₆₈Si₂₄Zr₈", "family": "amorphous metals", "design": {"base": "Ni", "second": "Si", "second_percent": 24, "third": "Zr", "third_percent": 8, "fourth": null, "fourth_percent": 0}, "nominal_atomic_percent": {"Ni": 68.0, "Si": 24.0, "Zr": 8.0}, "method": "One cell of this glass, which learned potentials quenched from the melt and DFT then relaxed. One cell's values scatter about the glass's. So fast a quench leaves more disorder than a real glass has, and the composition may really crystallise or unmix. VASP then calculated the cells in r²SCAN at one k-point, without spin. A cell counts as relaxed if no force is over 0.15 eV/Å. For the moduli, our DFT code relaxed the atoms of this cell further, to a tolerance of 0.01 eV/Å, in r²SCAN at one k-point, at VASP's volume and with spin treated as in VASP. No atom moved by more than 0.04 Å. Our DFT code then relaxed the atoms again under each of six strains, at ±1%. A cell gives no moduli if an atom then moves by over 0.15 Å. One k-point is coarse for a metal, so a finer mesh could move the moduli either way. The moduli are Voigt's averages, an upper bound. Neighbours are counted within the mean of their solid-angle shells, and their means are over the atoms. The mean bond length averages each kind of bond's median. The formation energy is from the elements' crystals and molecules, whose runs had their own cutoff and k-meshes, with no correction.", "check_against_measurements": {"summary": "Against measurements on amorphous metals, this method's mean error, and its root-mean-square error in a change, were: density 3% high and 9% (31 cases); Young's modulus 9% low and 17% (58 cases, and 2 with no value). Over amorphous materials of all sorts, they were 1% high and 2% for 50 bond lengths, and 1% high and 13% for 53 coordination numbers. No formation energy or thermal conductivity was compared. Magnetisations were compared almost only for alloys rich in Fe, Co and Ni. The spins start parallel, so a dilute alloy can keep a moment here and really be no ferromagnet, as Co₄₅Y₅₅ did, with 0.12 T. Moduli for which DFT relaxed the atoms under strain, as here, weren't compared with measurements. In those that were, a learned potential proposed how the atoms shift, which relaxes them less fully, and so gives stiffer values. So this record's method is probably further below measured moduli, on average, than that comparison shows.", "properties": {"density": {"bar": "missed, with an error in a change of 9%, against a bar of 5.5% and 80% for predicting no change", "least_change_taken_as_resolved": "10%"}, "Young's modulus": {"bar": "unchecked", "least_change_taken_as_resolved": "22%"}}}, "atoms_in_the_cell": {"Ni": 68, "Si": 24, "Zr": 8}, "density_g_per_cm3": 7.646, "youngs_modulus_gpa": 117.111, "mean_coordination": 12.02, "mean_bond_length_angstrom": 2.537, "formation_energy_ev_per_atom": -0.425, "bulk_modulus_gpa": 197.302, "shear_modulus_gpa": 41.793, "failures": [], "structure_from_the_learned_potential": {"cubic_cell_side_angstrom": 10.561, "positions_angstrom": {"Ni": [[5.995, 7.458, 2.57], [2.035, 6.279, 5.731], [2.209, 8.991, 10.18], [2.451, 6.588, 10.395], [9.569, 0.039, 2.78], [7.862, 7.879, 6.737], [0.847, 9.557, 8.16], [5.866, 1.377, 5.295], [3.3, 0.245, 1.072], [0.342, 3.273, 7.404], [5.874, 7.731, 0.003], [4.14, 3.161, 4.758], [1.899, 0.004, 5.756], [1.869, 2.538, 5.402], [7.195, 10.446, 3.615], [4.29, 9.66, 5.754], [0.197, 5.89, 1.108], [2.126, 2.773, 9.008], [6.601, 4.271, 8.181], [1.257, 9.786, 1.743], [6.448, 3.679, 4.359], [1.694, 7.143, 8.11], [0.641, 1.462, 1.373], [8.103, 7.864, 9.591], [3.774, 8.328, 1.374], [0.726, 6.556, 3.66], [3.168, 10.008, 3.299], [9.043, 6.085, 2.871], [0.059, 7.546, 6.064], [7.778, 9.14, 1.541], [10.424, 2.426, 3.502], [8.56, 5.831, 7.839], [0.199, 7.7, 10.023], [5.564, 10.014, 1.634], [5.588, 1.408, 0.049], [8.898, 3.734, 9.077], [8.117, 1.448, 9.769], [8.158, 0.708, 5.865], [6.928, 4.895, 1.991], [8.965, 5.949, 5.389], [8.135, 9.933, 8.095], [3.255, 9.817, 7.951], [3.667, 1.743, 6.987], [9.943, 9.793, 6.247], [1.513, 0.61, 9.884], [5.852, 7.622, 5.149], [5.826, 8.871, 7.995], [4.595, 3.171, 8.963], [7.156, 5.526, 10.176], [4.67, 5.744, 9.361], [9.976, 8.167, 1.965], [5.018, 4.03, 0.722], [0.775, 4.889, 9.297], [4.512, 5.462, 5.396], [3.232, 2.447, 0.626], [2.476, 2.412, 2.948], [2.51, 5.346, 2.024], [8.717, 4.081, 3.864], [7.586, 1.026, 1.546], [4.717, 4.908, 3.06], [10.36, 1.49, 5.662], [4.651, 9.793, 9.964], [4.113, 7.249, 6.98], [9.606, 1.212, 7.927], [0.356, 4.408, 5.147], [6.7, 5.557, 6.208], [1.14, 3.633, 0.85], [0.886, 8.949, 4.145]], "Si": [[3.884, 7.864, 9.132], [9.724, 8.112, 8.04], [1.593, 7.599, 1.714], [2.54, 4.592, 4.22], [0.172, 5.537, 7.144], [6.621, 9.671, 5.935], [1.12, 0.615, 3.644], [2.208, 8.468, 6.288], [0.387, 4.471, 2.842], [6.388, 6.673, 8.186], [9.38, 5.86, 9.934], [7.938, 6.955, 1.214], [6.959, 5.904, 4.011], [6.77, 3.256, 10.156], [1.337, 1.202, 7.518], [4.621, 6.192, 1.178], [3.608, 1.065, 4.74], [5.476, 3.422, 6.499], [2.963, 4.469, 10.261], [8.112, 1.909, 3.83], [3.673, 1.11, 9.294], [5.301, 9.361, 3.729], [10.549, 2.353, 9.745], [6.907, 9.968, 10.126]], "Zr": [[8.736, 8.371, 4.227], [9.771, 10.076, 10.539], [6.216, 1.13, 7.937], [5.285, 2.069, 2.549], [3.454, 7.333, 3.874], [2.925, 4.549, 7.295], [8.458, 3.365, 6.38], [8.944, 3.274, 1.324]]}}, "structure_relaxed_by_dft": {"cubic_cell_side_angstrom": 10.542, "positions_angstrom": {"Ni": [[5.969, 7.378, 2.592], [2.031, 6.256, 5.715], [2.178, 9.037, 10.07], [2.465, 6.638, 10.416], [9.557, 0.098, 2.696], [7.885, 7.861, 6.724], [0.924, 9.513, 7.915], [5.827, 1.339, 5.292], [3.211, 0.294, 1.033], [0.326, 3.254, 7.406], [5.829, 7.738, 10.538], [4.148, 3.167, 4.756], [1.912, 10.515, 5.676], [1.855, 2.5, 5.379], [7.209, 0.003, 3.587], [4.313, 9.632, 5.707], [0.247, 5.873, 1.101], [2.093, 2.805, 8.991], [6.559, 4.249, 8.209], [1.275, 9.711, 1.691], [6.487, 3.627, 4.377], [1.732, 7.105, 8.093], [0.787, 1.435, 1.343], [8.091, 7.874, 9.624], [3.697, 8.361, 1.365], [0.753, 6.491, 3.679], [3.232, 9.973, 3.259], [9.058, 6.031, 2.838], [0.094, 7.573, 6.084], [7.684, 9.111, 1.587], [10.49, 2.397, 3.52], [8.582, 5.841, 7.885], [0.194, 7.708, 10.0], [5.46, 10.037, 1.662], [5.527, 1.441, 0.043], [8.846, 3.814, 9.199], [8.047, 1.478, 9.634], [8.079, 0.76, 6.037], [7.0, 4.731, 1.958], [9.025, 5.942, 5.376], [8.061, 9.906, 8.111], [3.326, 9.873, 7.889], [3.695, 1.777, 6.959], [9.788, 9.748, 6.16], [1.391, 0.605, 9.703], [5.89, 7.56, 5.162], [5.819, 8.825, 8.037], [4.554, 3.194, 8.958], [7.09, 5.557, 10.166], [4.619, 5.783, 9.326], [9.933, 8.146, 1.912], [4.977, 4.09, 0.706], [0.72, 4.94, 9.256], [4.55, 5.444, 5.411], [3.202, 2.529, 0.665], [2.507, 2.506, 2.955], [2.516, 5.266, 2.036], [8.731, 4.041, 3.894], [7.501, 0.957, 1.432], [4.772, 4.943, 3.061], [10.309, 1.452, 5.653], [4.62, 9.823, 9.944], [4.149, 7.22, 6.966], [9.72, 1.04, 7.974], [0.396, 4.373, 5.144], [6.798, 5.492, 6.18], [1.053, 3.637, 0.803], [0.87, 8.903, 4.084]], "Si": [[3.849, 7.901, 9.083], [9.693, 8.192, 8.046], [1.576, 7.549, 1.788], [2.562, 4.593, 4.232], [0.179, 5.528, 7.103], [6.633, 9.626, 5.957], [1.178, 0.577, 3.56], [2.26, 8.429, 6.267], [0.364, 4.445, 2.83], [6.374, 6.63, 8.118], [9.327, 5.905, 10.015], [7.847, 6.939, 1.264], [6.989, 5.836, 3.979], [6.77, 3.276, 10.24], [1.411, 1.227, 7.421], [4.549, 6.236, 1.168], [3.6, 1.073, 4.691], [5.505, 3.425, 6.475], [2.894, 4.511, 10.213], [8.227, 1.881, 4.04], [3.583, 1.146, 9.316], [5.408, 9.311, 3.736], [10.486, 2.391, 9.693], [6.862, 9.958, 10.13]], "Zr": [[8.656, 8.33, 4.172], [9.685, 10.101, 10.535], [6.041, 1.066, 7.944], [5.271, 2.122, 2.533], [3.497, 7.332, 3.878], [2.945, 4.546, 7.279], [8.458, 3.352, 6.515], [8.96, 2.998, 1.438]]}}, "run_times": ["tight r²SCAN relaxation in our DFT code, 6 runs (100 atoms): 28 to 56 s each on 16 vCPUs (AMD EPYC, Intel Xeon).", "r²SCAN relaxations in our DFT code at a strain of each sign, 28 runs (100 atoms): 42 to 178 s each on 16 vCPUs (AMD EPYC, Intel Xeon)."]}